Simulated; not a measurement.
{"formula": "C8H8CuN4NaO2Se4", "space_group": "P2_1/c", "property": "one free layer's structure and bands, and the energy to peel it off the crystal", "method": {"name": "r²SCAN+rVV10, with HSE06 for the gap that is marked so", "program": "dft", "known_error": "In our tests its exfoliation energies lay within the wide scatter of measurements for three crystals and 35% under the one measurement for a fourth, the gaps of 11 monolayers were on average a fifth narrower than tunnelling spectra give on a substrate (which itself narrows them), and the ionisation energies of three dichalcogenides were within 0.15 eV of the usual values on a substrate, so that with the narrow gaps their affinities came out 0.4 to 0.6 eV too large, while wide-gap BN's ionisation energy was 1.5 eV too small. Those tests were all without HSE06."}, "notes": ["Energies are for each Å² that the layer has in the crystal.", "The layers touch through hydrogen atoms and may be held by hydrogen bonds, which hold none of the crystals in our tests.", "Here k is in the reciprocal vectors of the layer's cell.", "The layer's values leave out spin–orbit coupling.", "The shortest contact between the crystal's layers is N–H.", "The layer was relaxed with about 14 Å of vacuum between its images, keeping its symmetry, and wasn't tested for distortions or unstable vibrations. Its cell is converged to about 0.3% by its stress, with any steps made between relaxations in fixed cells.", "The space group and the ground state are the bulk crystal's, as are the sizes of the errors in the later notes, though their warnings about the method hold for the layer too.", "The remaining notes are on the crystal's structure and ground state.", "r²SCAN+rVV10 puts Cu's and Ag's filled d levels too high, so such a compound's gap is typically 0.6 to 1.1 eV too narrow, and can close."], "caution": "Some of these results are doubtful; see the notes after them.", "structure": {"free_layer": {"layer_group_in_its_standard_setting": "p-1", "cell": {"a": 3.95, "b": 11.117, "gamma": 91.29}, "columns": ["element", "x", "y", "height_Å"], "atoms": [["Na", 0.0, 0.0, 0.0], ["Cu", 0.5, 0.5, 0.0], ["C", 0.1362, 0.1881, -4.075], ["C", 0.0249, 0.1167, -3.027], ["C", 0.2987, 0.3357, -2.624], ["C", 0.1721, 0.2647, -1.551], ["C", 0.8279, 0.7353, 1.551], ["C", 0.7013, 0.6643, 2.624], ["C", 0.9751, 0.8833, 3.027], ["C", 0.8638, 0.8119, 4.075], ["O", 0.4679, 0.9164, -1.197], ["O", 0.5321, 0.0836, 1.197], ["N", 0.2764, 0.2972, -3.873], ["N", 0.0424, 0.1553, -1.752], ["N", 0.9576, 0.8447, 1.752], ["N", 0.7236, 0.7028, 3.873], ["H", 0.1142, 0.1579, -5.104], ["H", 0.9166, 0.0273, -3.194], ["H", 0.442, 0.9206, -2.152], ["H", 0.5147, 0.8317, -1.009], ["H", 0.4853, 0.1683, 1.009], ["H", 0.558, 0.0794, 2.152], ["H", 0.0834, 0.9727, 3.194], ["H", 0.8858, 0.8421, 5.104], ["Se", 0.51, 0.4866, -2.312], ["Se", 0.8323, 0.6717, -0.207], ["Se", 0.1677, 0.3283, 0.207], ["Se", 0.49, 0.5134, 2.312]], "relaxed_in": "r²SCAN+rVV10"}, "bulk_crystal": {"cell": {"a": 3.902, "b": 15.54, "c": 11.789, "beta": 92.2}, "sites": [["Na", "2a", 0, 0, 0], ["Cu", "2d", 0.5, 0, 0.5], ["C", "4e", -0.0131, 0.1881, 0.8699], ["C", "4e", 0.1021, 0.7431, 0.1998], ["C", "4e", 0.1881, 0.5951, 0.7692], ["C", "4e", 0.2988, 0.6651, 0.8375], ["O", "4e", 0.4204, 0.5857, 0.4107], ["N", "4e", 0.0538, 0.6064, 0.6652], ["N", "4e", 0.2483, 0.7457, 0.8034], ["H", "4e", 0.0628, 0.6775, 0.1716], ["H", "4e", 0.0935, 0.1982, 0.9552], ["H", "4e", 0.3729, 0.6459, 0.3901], ["H", "4e", 0.4669, 0.5605, 0.3371], ["Se", "4e", 0.2178, 0.018, 0.3268], ["Se", "4e", 0.4708, 0.1467, 0.522]], "relaxed_in": "r²SCAN+rVV10", "starting_structure": "a measured one from the Crystallography Open Database"}}, "values": {"exfoliation_energy_meV_per_Å2": 26.8, "exfoliation_energy_meV_per_atom": 44, "layer_band_gap_eV": 0.87, "layer_gap_is_direct": null, "layer_least_direct_gap_eV": 0.91, "layer_least_direct_gap_at": "k = (0, 0.5)", "layer_band_gap_hse06_eV": 1.52, "layer_ionisation_energy_eV": 4.78, "layer_electron_affinity_eV": 3.92, "layer_magnetic_order": "none", "layer_thickness_between_outermost_nuclei_Å": 10.21, "layer_strain_when_freed_percent": {"least": -5.8, "greatest": 1.3}, "layer_spacing_in_the_crystal_Å": 7.77, "shortest_contact_between_layers_Å": 2.02}, "ground_state": {"method": "r²SCAN+rVV10", "program": "dft", "energy_above_hull_meV_per_atom": 222, "magnetic_order": "none"}, "notes_on_the_results": {"notes": ["The layer's gap comes out indirect, with its valence top at k = (0, 0.5) and its conduction bottom at k = (0.5, −0.5), but by under 0.1 eV, too little for the method to settle.", "In HSE06, by the DFT code, at the same positions and without spin–orbit coupling, the layer's gap is 1.52 eV, direct or nearly so. The crystal's gap in HSE06 is 1.25 eV."]}, "run_times": {"this_property": ["r²SCAN+rVV10 single point, 9 runs: from 17 s (28 atoms, 24 k-points, cell with vacuum) to 86 s (56 atoms, 72 k-points) on 16 vCPUs (AMD EPYC), summing to 7.1 min.", "r²SCAN+rVV10 relaxation in a fixed cell, 9 runs: from 25 s (28 atoms, 24 k-points, cell with vacuum, 6 steps) to 3.9 min (56 atoms, 72 k-points, 11 steps) on 16 vCPUs (AMD EPYC), summing to 8.6 min.", "r²SCAN+rVV10 single point with band energies, 2 runs (28 atoms, 24 k-points, cell with vacuum): 36 s (bands at 76 k-points) and 47 s (bands at 99 k-points) on 16 vCPUs (AMD EPYC).", "HSE06 single point with band energies, 2 runs: 32 s (28 atoms, 6 k-points, bands at 4 k-points, cell with vacuum) and 48 s (56 atoms, 12 k-points, bands at 2 k-points) on 32 vCPUs (AMD EPYC).", "Together these used 5.3 vCPU-hours."]}}